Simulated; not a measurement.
{"property": "XPS core-level shifts at a defect", "host": "wurtzite AlN", "formula": "AlN", "space_group": "P6_3mc", "defect": "Si on a site of Al next to Y on a site of Al", "symbol": "Si_Al–Y_Al(-1)", "charge": -1, "series": ["Core-level shifts of Si in wurtzite AlN", "Core-level shifts of Y in wurtzite AlN", "Core-level shifts of the host's atoms around a guest on a site of Al next to Y on a site of Al in wurtzite AlN"], "method": "Every value is calculated by DFT, and not measured, in the plane-wave PAW program VASP 6.6.1. The cell has 160 sites, on a lattice from r²SCAN in our DFT code, with one mean-value k-point, a cutoff of 410 eV and the PAW files Al_GW, N, Si_GW and Y_sv. The start is the lowest state of this charge in an earlier search of many sites, shapes and spins, in r²SCAN and HSE06. Its relaxation is in the meta-GGA r²SCAN, as a closed shell. That state's bonds, charges and core levels are used to choose at most three atoms, within 5.5 Å of the defect. On that structure, r²SCAN, the screened hybrid HSE06 and the GGA PBEsol give each one's binding energy as the difference of two total energies (ΔSCF), without and with a whole core hole. Its electron leaves the cell, the valence electrons relax, and the atoms and the other core electrons are held. The hole has no spin, and there is no spin–orbit coupling. Such an energy holds a constant of the PAW file, so only its shift is given, from a reference in the same supercell. Our own code aligns each cell with the perfect one by its far atoms' core levels, and takes out the potential of a charged defect's images, as Kumagai and Oba's point charges (Phys. Rev. B 89, 195205) in the crystal's calculated static permittivity. Bader charges are from critic2, with the smooth valence density summed in the whole density's basins, so they can differ from all-electron ones. The warm-ups start from neutral atoms' density, which in a charged cell draws a harmless warning from VASP's mixer (BRMIX).", "definitions": "A positive shift is to a higher binding energy. It's that between two peaks of one sample, with one Fermi level, in the limit of few defects. A defect that moves the Fermi level also moves all the peaks together, which isn't counted. A charged defect's own potential is counted, with no screening by free carriers or by a nearby defect of the other sign. The initial-state part is from the Kohn–Sham core level in the ground state, and the screening part is the rest, which is negative where the electrons screen the hole better than at the reference. The final state is the one that an SCF with a closed shell reached, and there are no satellites, widths or intensities. Few atoms lie beside a dilute defect, so a shift doesn't show that its peak could be seen. A small v is a vacancy.", "lab_check": "This method missed its lab check, whose mark was a mean miss of 25%. On 36 shifts of a host's atom with one or two known bonds changed, r²SCAN's mean miss was 0.63 eV, or 56% of the measured shifts' mean size (59% in HSE06 and 52% in PBEsol). Of the 34 that were measured at 0.3 eV or more, it gave 33 the right sign and 1 almost no shift, but it gave the smaller shift of Si–H in silicon the wrong sign. All are lines of O, C, Si, Ge or As, so no metal's line was checked, and none was measured at a lone defect in a bulk crystal. They are of the same bond at a surface, at an interface or in a film, where its strain, screening and charge differ. Our shift was too large in 13 of the 14 where our defect was charged (mostly O–H), and too small in 15 of the 22 where it was neutral. On 6 shifts between two forms of a guest, mostly in heavily doped or implanted samples, r²SCAN's mean miss was 2.55 eV (89%), with every sign right. Most of that miss is from two shifts in SiO₂ between forms of opposite charge, which it made about 2.5 times too large.", "known_error": "In our tests in r²SCAN, a cell about twice as large moved 35 shifts at 16 charged defects by a mean 0.02 eV (1.5% of their mean size) and at most 0.08, and 12 shifts at 6 neutral ones by a mean 0.04 eV (6%) and at most 0.15, at a deep defect in silicon. A cutoff of 600 eV with harder PAW files for the light elements moved 20 shifts by a mean 0.01 eV (0.7%). Like atoms' core levels in the perfect cells differ by up to 0.04 eV, and mostly by under 0.01, so a shift of under 0.1 eV means little. Searching 61 defects again, with three times the random moves, found a lower state at 7 of their 183 stable charges (4%).", "notes": ["In our tests on a few gas molecules, the frozen core of this PAW file for Si made Si 2p shifts about 10% larger than all-electron ΔSCF's in PySCF with bonds to F or Cl, and about 20% with bonds to O."], "lines": [{"line": "Si 2p", "atom": "Si1", "which": "the defect's own Si", "neighbours_in_r²SCAN": "4 N at 1.80 to 2.26 Å and 1 Al at 2.57 Å", "Bader_charge_in_r²SCAN_e": 1.78, "against": "the line of Si_Al(+1) in the same crystal", "shift_eV": {"r²SCAN": -2.71, "HSE06": -2.65, "PBEsol": -2.52}, "agreement_between_methods": "The three methods agree on the sign. They span 0.19 eV, or 7% of their mean size.", "parts_in_r²SCAN_eV": {"initial_state": -2.21, "screening": -0.5}, "alignment_and_images_included_in_r²SCAN_eV": -0.78, "reference_sites_in_r²SCAN": [{"neighbours": "4 N at 1.78 Å", "Bader_charge_e": 3.02}]}, {"line": "Y 3d", "atom": "Y2", "which": "the defect's own Y", "neighbours_in_r²SCAN": "5 N at 2.16 to 2.94 Å and 1 Si at 2.72 Å", "Bader_charge_in_r²SCAN_e": 1.85, "against": "the line of Y_Al(0) in the same crystal", "shift_eV": {"r²SCAN": -1.28, "HSE06": -1.31, "PBEsol": -1.19}, "agreement_between_methods": "The three methods agree on the sign. They span 0.12 eV, or 10% of their mean size.", "parts_in_r²SCAN_eV": {"initial_state": -1.02, "screening": -0.26}, "alignment_and_images_included_in_r²SCAN_eV": -0.39, "reference_sites_in_r²SCAN": [{"neighbours": "5 N at 2.16 to 2.92 Å", "Bader_charge_e": 1.95}]}, {"line": "N 1s", "atom": "N3", "which": "the N whose bonds the defect changes most, or one of several such, which is on or near a site of its own, 1.8 Å from the nearest part of the defect", "neighbours_in_r²SCAN": "1 Si at 1.80 Å, 2 Al at 1.84 to 1.85 Å and 1 Y at 2.25 Å", "Bader_charge_in_r²SCAN_e": -2.28, "against": "the line of N in the perfect crystal", "shift_eV": {"r²SCAN": -1.12, "HSE06": -1.12, "PBEsol": -1.03}, "agreement_between_methods": "The three methods agree on the sign. They span 0.09 eV, or 8% of their mean size.", "parts_in_r²SCAN_eV": {"initial_state": -0.82, "screening": -0.3}, "alignment_and_images_included_in_r²SCAN_eV": -0.35, "reference_sites_in_r²SCAN": [{"neighbours": "4 Al at 1.89 to 1.90 Å", "Bader_charge_e": -2.4}]}], "structure_in_r²SCAN": {"shape": "One Si lies 0.45 Å from a 4-fold site of Al, with 4 N at 1.80 to 2.26 Å and 1 Al at 2.57 Å. One Y lies on a 4-fold site of Al, with 5 N at 2.16 to 2.94 Å and 1 Si at 2.72 Å. Those two atoms are 2.72 Å apart.", "largest_force_eV_per_Å": 0.03, "triplet_above_the_closed_shell_at_this_structure_and_k_point_eV": 1.59, "nearest_and_most_shifted_atoms": {"columns": "atom, x, y and z (Å from the defect's middle), Bader charge (e), and initial-state shift (eV; Al 2p, N 1s, Si 2p and Y 3d) from its own site in the perfect crystal, or for one of the defect's own atoms from its reference", "rows": ["Si1 -0.766 1.121 0.094 +1.78 -2.21", "Y2 0.767 -1.121 -0.093 +1.85 -1.02", "N3 0.810 1.021 -0.768 -2.28 -0.82", "N4 -2.377 0.792 -0.697 -2.39 -0.47", "N5 -0.770 1.592 1.880 -2.39 -0.10", "N6 -0.954 -2.246 -0.760 -2.27 -1.25", "N7 0.827 -1.165 2.138 -2.30 -0.84", "N8 2.632 -2.193 -0.722 -2.31 -1.11", "N9 -0.779 3.285 -0.564 -2.31 -0.79", "Al10 -2.163 -1.033 0.016 +2.36 -0.73", "Al11 -2.312 0.648 2.483 +2.40 -0.28", "Al12 0.785 0.657 2.512 +2.39 -0.30", "N13 0.820 -1.136 -3.036 -2.40 +0.05", "Al14 -0.797 -2.085 -2.580 +2.40 -0.51", "Al15 -2.316 0.687 -2.565 +2.40 -0.45", "Al16 0.807 0.741 -2.593 +2.40 -0.45", "Al17 -0.783 -3.909 -0.045 +2.39 -0.62", "N18 -3.808 -1.985 -0.590 -2.39 -0.62"]}, "references": {"Si_Al(+1)": "One Si lies on a 4-fold site of Al, with 4 N at 1.78 Å.", "Y_Al(0)": "One Y lies on a 4-fold site of Al, with 5 N at 2.16 to 2.92 Å."}, "primitive_cell_Å": ["3.1071 0.0000 0.0000", "-1.5536 2.6908 0.0000", "0.0000 0.0000 4.9789"], "supercell_matrix": [[-4, 0, 0], [1, -2, 2], [2, 5, 0]], "nearest_image_Å": 12.4}, "run_times": ["r²SCAN relaxation in VASP, with core levels and a triplet's single point, 3 runs (160 atoms): 323 to 799 s each on 16 vCPUs (AMD EPYC).", "r²SCAN relaxation of the perfect cell in VASP, with core levels (160 atoms): 205 s on 16 vCPUs (AMD EPYC).", "r²SCAN single point in VASP, and its Bader charges in critic2, 4 runs (160 atoms): 228 to 367 s each on 16 vCPUs (AMD EPYC, Intel Xeon).", "r²SCAN single points without a core hole and with each, in VASP, from a semilocal warm-up, 4 runs (160 atoms): 305 to 1,015 s each on 16 vCPUs (AMD EPYC, Intel Xeon).", "HSE06 single point without a core hole, in VASP, from a semilocal warm-up, 4 runs (160 atoms): 424 to 627 s each on 16 vCPUs (AMD EPYC, Intel Xeon).", "HSE06 single point with a core hole, in VASP, from a semilocal warm-up, 6 runs (160 atoms): 395 to 693 s each on 16 vCPUs (AMD EPYC, Intel Xeon).", "PBEsol single points without a core hole and with each, in VASP, from a semilocal warm-up, 4 runs (160 atoms): 100 to 466 s each on 16 vCPUs (AMD EPYC, Intel Xeon).", "PBEsol single point without a core hole, in VASP, from a semilocal warm-up (160 atoms): 59 s on 16 vCPUs (Intel Xeon)."]}